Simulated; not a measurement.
{"formula": "C2H10AlB5N2O10", "space_group": "Pc", "property": "electric field gradients and quadrupole couplings", "method": {"name": "r²SCAN+rVV10", "program": "dft", "known_error": "In our tests on 74 crystals, 83 quadrupole couplings of various elements lay typically 10% from the measured ones, and within 25% four times in five, though small ones can be far off."}, "notes": ["The gradients are for atoms at rest. Vzz is the tensor's principal value of largest size. A coupling is the size of eQVzz/h, for the isotope's tabulated quadrupole moment Q (Stone, IAEA, INDC(NDS)-0833, 2021). A site's number counts its element's sites in the structure's order.", "Our tests had no ²H, and no ¹⁴N in a molecule. Where water or a CH₃, NH₃ or NH₄ group turns, a measured coupling is an average, and can be far smaller.", "The remaining notes are on the crystal's structure and ground state.", "The gap in r²SCAN+rVV10 is typically 20 to 30% too narrow, by our tests."], "caution": "Some of these results are doubtful; see the notes after them.", "structure": {"cell": {"a": 6.657, "b": 7.963, "c": 10.382, "beta": 98.04}, "sites": [["N", "2a", 0, 0.1068, 0], ["N", "2a", 0.0525, 0.3129, 0.6808], ["H", "2a", 0.0783, 0.0692, 0.7558], ["H", "2a", 0.0804, 0.4362, 0.7072], ["H", "2a", 0.1519, 0.1141, 0.043], ["H", "2a", 0.1384, 0.2826, 0.6074], ["H", "2a", 0.2591, 0.2128, 0.8336], ["H", "2a", 0.8017, 0.2205, 0.8511], ["H", "2a", 0.9085, 0.1346, 0.0718], ["H", "2a", 0.8992, 0.3048, 0.6435], ["H", "2a", 0.9636, -0.012, 0.9663], ["H", "2a", 0.9856, 0.3561, 0.9359], ["Al", "2a", 0.5016, 0.1953, 0.4801], ["B", "2a", 0.105, 0.262, 0.3686], ["B", "2a", 0.3682, 0.3158, 0.2167], ["B", "2a", 0.5589, 0.12, 0.0944], ["B", "2a", 0.5964, 0.4566, 0.6666], ["B", "2a", 0.7413, 0.2931, 0.2765], ["C", "2a", 0.0998, 0.1976, 0.7926], ["C", "2a", 0.9604, 0.2311, 0.8937], ["O", "2a", 0.169, 0.3202, 0.2572], ["O", "2a", 0.2377, 0.2118, 0.474], ["O", "2a", 0.3749, 0.1781, 0.1217], ["O", "2a", 0.406, 0.4765, 0.1585], ["O", "2a", 0.5387, 0.2799, 0.3271], ["O", "2a", 0.5712, -0.013, 0.4945], ["O", "2a", 0.6296, 0.3056, 0.6107], ["O", "2a", 0.7355, 0.1729, 0.1679], ["O", "2a", 0.7615, 0.4629, 0.2321], ["O", "2a", 0.9022, 0.2482, 0.3795]], "relaxed_in": "r²SCAN+rVV10", "starting_structure": "a measured one from the Crystallography Open Database"}, "values": {"sites": {"N1": {"Vzz_1e21_V_per_m2": 3.17, "asymmetry": 0.66, "isotope": "14N", "quadrupole_coupling_size_MHz": 1.56, "highest_NQR_line_MHz": 1.43}, "N2": {"Vzz_1e21_V_per_m2": 3.15, "asymmetry": 0.38, "isotope": "14N", "quadrupole_coupling_size_MHz": 1.56, "highest_NQR_line_MHz": 1.32}, "H1": {"Vzz_1e21_V_per_m2": 2.66, "asymmetry": 0.09, "isotope": "2H", "quadrupole_coupling_size_MHz": 0.184, "highest_NQR_line_MHz": 0.142}, "H2": {"Vzz_1e21_V_per_m2": 2.89, "asymmetry": 0.09, "isotope": "2H", "quadrupole_coupling_size_MHz": 0.199, "highest_NQR_line_MHz": 0.154}, "H3": {"Vzz_1e21_V_per_m2": 2.16, "asymmetry": 0.06, "isotope": "2H", "quadrupole_coupling_size_MHz": 0.15, "highest_NQR_line_MHz": 0.114}, "H4": {"Vzz_1e21_V_per_m2": 2.33, "asymmetry": 0.07, "isotope": "2H", "quadrupole_coupling_size_MHz": 0.161, "highest_NQR_line_MHz": 0.124}, "H5": {"Vzz_1e21_V_per_m2": 2.65, "asymmetry": 0.06, "isotope": "2H", "quadrupole_coupling_size_MHz": 0.183, "highest_NQR_line_MHz": 0.14}, "H6": {"Vzz_1e21_V_per_m2": 2.67, "asymmetry": 0.05, "isotope": "2H", "quadrupole_coupling_size_MHz": 0.184, "highest_NQR_line_MHz": 0.141}, "H7": {"Vzz_1e21_V_per_m2": 2.09, "asymmetry": 0.05, "isotope": "2H", "quadrupole_coupling_size_MHz": 0.144, "highest_NQR_line_MHz": 0.11}, "H8": {"Vzz_1e21_V_per_m2": 2.36, "asymmetry": 0.05, "isotope": "2H", "quadrupole_coupling_size_MHz": 0.163, "highest_NQR_line_MHz": 0.124}, "H9": {"Vzz_1e21_V_per_m2": 3.0, "asymmetry": 0.07, "isotope": "2H", "quadrupole_coupling_size_MHz": 0.207, "highest_NQR_line_MHz": 0.159}, "H10": {"Vzz_1e21_V_per_m2": 2.7, "asymmetry": 0.07, "isotope": "2H", "quadrupole_coupling_size_MHz": 0.186, "highest_NQR_line_MHz": 0.143}, "Al": {"Vzz_1e21_V_per_m2": 1.69, "asymmetry": 0.17, "Vzz_axis": "at 90° to its shortest bond (to O)", "isotope": "27Al", "quadrupole_coupling_size_MHz": 5.98, "highest_NQR_line_MHz": 1.78}, "B1": {"Vzz_1e21_V_per_m2": 2.47, "asymmetry": 0.08, "isotope": "11B", "quadrupole_coupling_size_MHz": 2.43, "highest_NQR_line_MHz": 1.21}, "B2": {"Vzz_1e21_V_per_m2": 0.69, "asymmetry": 0.41, "isotope": "11B", "quadrupole_coupling_size_MHz": 0.681, "highest_NQR_line_MHz": 0.35}, "B3": {"Vzz_1e21_V_per_m2": 2.61, "asymmetry": 0.2, "isotope": "11B", "quadrupole_coupling_size_MHz": 2.56, "highest_NQR_line_MHz": 1.29}, "B4": {"Vzz_1e21_V_per_m2": 2.53, "asymmetry": 0.07, "isotope": "11B", "quadrupole_coupling_size_MHz": 2.49, "highest_NQR_line_MHz": 1.24}, "B5": {"Vzz_1e21_V_per_m2": 0.66, "asymmetry": 0.57, "isotope": "11B", "quadrupole_coupling_size_MHz": 0.645, "highest_NQR_line_MHz": 0.34}, "C1": {"Vzz_1e21_V_per_m2": 3.16, "asymmetry": 0.32}, "C2": {"Vzz_1e21_V_per_m2": 3.29, "asymmetry": 0.41}, "O1": {"Vzz_1e21_V_per_m2": 9.25, "asymmetry": 0.29, "isotope": "17O", "quadrupole_coupling_size_MHz": 5.72, "highest_NQR_line_MHz": 1.69}, "O2": {"Vzz_1e21_V_per_m2": 6.12, "asymmetry": 0.6, "isotope": "17O", "quadrupole_coupling_size_MHz": 3.79, "highest_NQR_line_MHz": 1.07}, "O3": {"Vzz_1e21_V_per_m2": 7.78, "asymmetry": 0.39, "isotope": "17O", "quadrupole_coupling_size_MHz": 4.82, "highest_NQR_line_MHz": 1.4}, "O4": {"Vzz_1e21_V_per_m2": 8.53, "asymmetry": 0.05, "isotope": "17O", "quadrupole_coupling_size_MHz": 5.28, "highest_NQR_line_MHz": 1.58}, "O5": {"Vzz_1e21_V_per_m2": -10.0, "asymmetry": 0.28, "isotope": "17O", "quadrupole_coupling_size_MHz": 6.2, "highest_NQR_line_MHz": 1.83}, "O6": {"Vzz_1e21_V_per_m2": -7.33, "asymmetry": 0.86, "isotope": "17O", "quadrupole_coupling_size_MHz": 4.54, "highest_NQR_line_MHz": 1.23}, "O7": {"Vzz_1e21_V_per_m2": 6.35, "asymmetry": 0.48, "isotope": "17O", "quadrupole_coupling_size_MHz": 3.93, "highest_NQR_line_MHz": 1.13}, "O8": {"Vzz_1e21_V_per_m2": 7.86, "asymmetry": 0.24, "isotope": "17O", "quadrupole_coupling_size_MHz": 4.87, "highest_NQR_line_MHz": 1.44}, "O9": {"Vzz_1e21_V_per_m2": 8.49, "asymmetry": 0.23, "isotope": "17O", "quadrupole_coupling_size_MHz": 5.26, "highest_NQR_line_MHz": 1.56}, "O10": {"Vzz_1e21_V_per_m2": 8.64, "asymmetry": 0.13, "isotope": "17O", "quadrupole_coupling_size_MHz": 5.35, "highest_NQR_line_MHz": 1.6}}}, "ground_state": {"method": "r²SCAN+rVV10", "program": "dft", "energy_above_hull_meV_per_atom": 46, "magnetic_order": "none"}, "notes_on_the_results": {"notes": ["By Löwdin's projections, Al's p orbital along the axis of Vzz holds 0.36 electrons, and the two across it 0.37 each on average. These counts move charge from anions to cations, so they compare only between sites with like neighbours, and to about 0.03 electron. In our tests an imbalance of under 0.2 electron followed the gradient poorly.", "Where the asymmetry is near 1, Vzz's sign and axis say little."]}, "run_times": {"this_property": ["r²SCAN+rVV10 single point with electric field gradients (60 atoms, 80 k-points): 39 s on 16 vCPUs (AMD EPYC).", "r²SCAN+rVV10 single point (60 atoms, 80 k-points): 54 s on 16 vCPUs (AMD EPYC).", "Together these used 25 vCPU-minutes."]}}